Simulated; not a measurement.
{"series": "Core levels after adsorption of Cl2 on the bare (110) faces of zinc-blende semiconductors", "what_changes": "the compound", "about": "These values are gathered from the members' own records, and the series may have further members that aren't given here. A pair of members is compared in the methods that have both. The methods disagree on it if two put it in opposite orders, each by more than any stated margin, and it's otherwise too close to tell if one is within that margin. Signs are counted likewise. A percentage is null where the mean size is within the margin. Agreement between methods doesn't show that they're right.", "quantities": [{"quantity": "Cl 2p3/2 binding energy from the clean face's vacuum level, in eV", "methods_and_checks": ["Plane-wave PAW DFT in VASP 6.6.1, as the difference of total energies with and without a core hole, corrected on a surface for the hole's periodic images. Each functional takes the same structure, which r²SCAN+rVV10 in our DFT code relaxed, mostly from a learned potential's proposal. Each element's binding energies are tied to one measured line, so the functionals' agreement on their size shows little, and it's their changes between members that test them. The runs have a frozen core, and on our test molecules r²SCAN's 2p shifts of Al, Si, P and S were on average 6 to 7% larger than all-electron PySCF's, by up to 0.6 eV, and some metals' were off by as large a share or more. A small shift whose initial- and final-state parts nearly cancel can be off by a larger one. A member with unlike atoms of an element gives the sort that its note names. Unless the quantity names an element, that atom can be of another element from one member to the next, as the one that binds comes first. Outside metals each face has its own zero, its vacuum level, so a change of binding energy between faces includes that of their potentials, and spectra wouldn't show it as it stands. Members can differ in their site and coverage, and their own records have the known errors."], "members": [{"member": "bare GaAs(110)", "note": "2p3/2 of Cl in Cl2, bonded to Cl, and to Ga of the surface; its own record has a doubt; its sort is unchecked against measurements. Its energy was slow to settle, probably as electrons drifted into a level that the hole pulls down, so every functional's value may include some or all of that transfer.", "r²SCAN": 203.85, "HSE06": 204.02, "PBEsol": 203.83}, {"member": "bare In₀.₅Ga₀.₅As(110)", "note": "2p3/2 of Cl in Cl2, bonded to Cl, and to Ga of the surface; its own record has a doubt; its sort is unchecked against measurements. Its energy was slow to settle, probably as electrons drifted into a level that the hole pulls down, so every functional's value may include some or all of that transfer.", "r²SCAN": 203.76, "HSE06": 203.91, "PBEsol": 203.74}], "agreement": {"margin": 0.1, "all methods": {"on_each_member's_sign": {"agree": 2, "disagree": 0}, "on_each_pair's_order": {"agree": 0, "disagree": 0, "too_close_to_tell": 1}}, "HSE06 against r²SCAN": {"on_each_member's_sign": {"agree": 2, "disagree": 0}, "on_each_pair's_order": {"agree": 0, "disagree": 0, "too_close_to_tell": 1}, "mean_difference": 0.16, "mean_absolute_difference_as_percent_of_the_mean_size": 0.1, "mean_absolute_difference_in_changes_between_members_as_percent_of_their_mean_size": null}, "PBEsol against r²SCAN": {"on_each_member's_sign": {"agree": 2, "disagree": 0}, "on_each_pair's_order": {"agree": 0, "disagree": 0, "too_close_to_tell": 1}, "mean_difference": -0.02, "mean_absolute_difference_as_percent_of_the_mean_size": 0.0, "mean_absolute_difference_in_changes_between_members_as_percent_of_their_mean_size": null}}}, {"quantity": "shift from free Cl2's Cl bonded to Cl, in eV", "methods_and_checks": ["Plane-wave PAW DFT in VASP 6.6.1, as the difference of total energies with and without a core hole, corrected on a surface for the hole's periodic images. Each functional takes the same structure, which r²SCAN+rVV10 in our DFT code relaxed, mostly from a learned potential's proposal. Each element's binding energies are tied to one measured line, so the functionals' agreement on their size shows little, and it's their changes between members that test them. The runs have a frozen core, and on our test molecules r²SCAN's 2p shifts of Al, Si, P and S were on average 6 to 7% larger than all-electron PySCF's, by up to 0.6 eV, and some metals' were off by as large a share or more. A small shift whose initial- and final-state parts nearly cancel can be off by a larger one. A member with unlike atoms of an element gives the sort that its note names. Unless the quantity names an element, that atom can be of another element from one member to the next, as the one that binds comes first. Outside metals each face has its own zero, its vacuum level, so a change of binding energy between faces includes that of their potentials, and spectra wouldn't show it as it stands. Members can differ in their site and coverage, and their own records have the known errors."], "members": [{"member": "bare GaAs(110)", "note": "2p3/2 of Cl in Cl2, bonded to Cl, and to Ga of the surface; counted from free Cl2's Cl bonded to Cl; its own record has a doubt; its sort is unchecked against measurements. Its energy was slow to settle, probably as electrons drifted into a level that the hole pulls down, so every functional's value may include some or all of that transfer.", "r²SCAN": -4.07, "HSE06": -3.87, "PBEsol": -4.08}, {"member": "bare In₀.₅Ga₀.₅As(110)", "note": "2p3/2 of Cl in Cl2, bonded to Cl, and to Ga of the surface; counted from free Cl2's Cl bonded to Cl; its own record has a doubt; its sort is unchecked against measurements. Its energy was slow to settle, probably as electrons drifted into a level that the hole pulls down, so every functional's value may include some or all of that transfer.", "r²SCAN": -4.16, "HSE06": -3.99, "PBEsol": -4.16}], "agreement": {"margin": 0.1, "all methods": {"on_each_member's_sign": {"agree": 2, "disagree": 0}, "on_each_pair's_order": {"agree": 0, "disagree": 0, "too_close_to_tell": 1}}, "HSE06 against r²SCAN": {"on_each_member's_sign": {"agree": 2, "disagree": 0}, "on_each_pair's_order": {"agree": 0, "disagree": 0, "too_close_to_tell": 1}, "mean_difference": 0.185, "mean_absolute_difference_as_percent_of_the_mean_size": 4.5, "mean_absolute_difference_in_changes_between_members_as_percent_of_their_mean_size": null}, "PBEsol against r²SCAN": {"on_each_member's_sign": {"agree": 2, "disagree": 0}, "on_each_pair's_order": {"agree": 0, "disagree": 0, "too_close_to_tell": 1}, "mean_difference": -0.005, "mean_absolute_difference_as_percent_of_the_mean_size": 0.1, "mean_absolute_difference_in_changes_between_members_as_percent_of_their_mean_size": null}}}, {"quantity": "shift from the substrate's own line, of a surface atom that the species has changed, in eV", "methods_and_checks": ["Plane-wave PAW DFT in VASP 6.6.1, as the difference of total energies with and without a core hole, corrected on a surface for the hole's periodic images. Each functional takes the same structure, which r²SCAN+rVV10 in our DFT code relaxed, mostly from a learned potential's proposal. Each element's binding energies are tied to one measured line, so the functionals' agreement on their size shows little, and it's their changes between members that test them. The runs have a frozen core, and on our test molecules r²SCAN's 2p shifts of Al, Si, P and S were on average 6 to 7% larger than all-electron PySCF's, by up to 0.6 eV, and some metals' were off by as large a share or more. A small shift whose initial- and final-state parts nearly cancel can be off by a larger one. A member with unlike atoms of an element gives the sort that its note names. Unless the quantity names an element, that atom can be of another element from one member to the next, as the one that binds comes first. Outside metals each face has its own zero, its vacuum level, so a change of binding energy between faces includes that of their potentials, and spectra wouldn't show it as it stands. Members can differ in their site and coverage, and their own records have the known errors."], "members": [{"member": "bare GaAs(110)", "note": "2p3/2 of surface Ga bonded to 3 As, and to Cl of the species; its sort is unchecked against measurements", "r²SCAN": 0.27, "HSE06": 0.31, "PBEsol": 0.25}, {"member": "bare In₀.₅Ga₀.₅As(110)", "note": "2p3/2 of surface Ga bonded to 3 As, and to Cl of the species; its sort is unchecked against measurements", "r²SCAN": 0.26, "HSE06": 0.3, "PBEsol": 0.24}], "agreement": {"margin": 0.1, "all methods": {"on_each_member's_sign": {"agree": 2, "disagree": 0}, "on_each_pair's_order": {"agree": 0, "disagree": 0, "too_close_to_tell": 1}}, "HSE06 against r²SCAN": {"on_each_member's_sign": {"agree": 2, "disagree": 0}, "on_each_pair's_order": {"agree": 0, "disagree": 0, "too_close_to_tell": 1}, "mean_difference": 0.04, "mean_absolute_difference_as_percent_of_the_mean_size": 15.1, "mean_absolute_difference_in_changes_between_members_as_percent_of_their_mean_size": null}, "PBEsol against r²SCAN": {"on_each_member's_sign": {"agree": 2, "disagree": 0}, "on_each_pair's_order": {"agree": 0, "disagree": 0, "too_close_to_tell": 1}, "mean_difference": -0.02, "mean_absolute_difference_as_percent_of_the_mean_size": 7.5, "mean_absolute_difference_in_changes_between_members_as_percent_of_their_mean_size": null}}}]}